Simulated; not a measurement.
{"formula": "Yb4As3", "space_group": "I-43d", "property": "Bader charges", "method": {"name": "r²SCAN, with Bader's analysis of the density", "program": "our DFT code", "known_error": "In our tests on over 100 crystals, our DFT code's and VASP's mean charges of an element differed by 0.01 e in the median, and by about 0.3 e at most, in perchlorates, where our DFT code's match a calculation with all the electrons."}, "notes": ["A Bader charge is not an oxidation state: in a salt it's usually smaller, and in an alloy it also counts how the atoms share the space.", "Our own script averages the atoms' charges, and gives any maximum of the density on a bond between two like atoms of a non-metal or metalloid to those atoms.", "Electrons between the atoms, as in an electride, count as an atom's unless the density has a maximum there.", "The values leave out spin–orbit coupling.", "The remaining notes are on the crystal's structure and ground state.", "r²SCAN binds trivalent Yb too weakly, by about 0.6 eV for each Yb atom beyond its usual error, and divalent YbCl₂ by 0.4, in our tests against measurement."], "caution": "The crystal's structure or ground state is in some doubt; see the notes after the results.", "structure": {"cell": {"a": 8.755}, "sites": [["Yb", "16c", 0.0676, 0.0676, 0.0676], ["As", "12a", 0.375, 0, 0.25]], "relaxed_in": "r²SCAN", "starting_structure": "a measured one from the Crystallography Open Database"}, "values": {"mean_charges_e": {"Yb": 1.42, "As": -1.9}, "mean_basin_volumes_Å3": {"Yb": 17.0, "As": 33.3}}, "ground_state": {"method": "r²SCAN", "program": "our DFT code", "energy_above_hull_meV_per_atom": 0, "magnetic_order": "ferromagnetic", "kind_of_order_is_decided_in_this_method": false}, "notes_on_the_results": {"notes": ["The remaining notes are on the crystal's structure and ground state.", "The crystal's relaxation began in space group R3c with 14 atoms in the primitive cell, and ended within 0.03 Å of the higher symmetry of space group I-43d.", "The magnetic order is undecided, since the lowest states are too close to rank with confidence. DFT often gives a metal weak moments that the real one lacks, so this one's may not be real.", "r²SCAN puts ytterbium's filled 4f states too high, which often closes a gap, and then makes its magnetic order unreliable. In that functional the crystal's electrons nearly fill whole bands, so the real one may well be a semiconductor.", "Spin–orbit coupling takes the ground state's density of states at the Fermi level from 2.10 to 5.51 per eV per atom. So large a change may come from a sharp peak, and is then unreliable.", "Spin–orbit coupling takes the ground state's largest spin moment from 0.24 to 0.13 μB.", "Its moment on Yb probably comes from its 4f states lying too high, since divalent Yb has none."]}, "run_times": {"this_property": ["Our DFT code, r²SCAN single point with Bader charges (14 atoms, 256 k-points, spin-polarised): 18 min on 16 vCPUs (Intel Xeon)."]}}